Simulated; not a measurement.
{"material": "Al0.75Sc0.25N with Zr on 6.25% of the cation sites and compensating vacancies on 2.08% of the cation sites, as a (0001) film at +3% biaxial strain", "wanted": "its permittivity, stiffness and piezoelectric constants", "series": ["Al0.75Sc0.25N with 3 X on cation sites and 1 cation vacancy, in a cell of 48 formula units, as a film at +3% strain: the element X changes", "Al0.75Sc0.25N with 3 Zr on cation sites and 1 cation vacancy, in a cell of 48 formula units, as a film: the strain changes"], "method": "Plane-wave PAW DFT in our DFT code, at 0 K, in a neutral periodic cell of 48 formula units, Al32Sc12Zr3N48, with a smooth cutoff centred at 570 eV (510 in HSE06). Structures were searched with the learned potential PET-MAD, and relaxed on the forces of r²SCAN+rVV10. The cations are in one fixed quasi-random arrangement. Vacancies and guest anions are on the lowest sites that a search of the stress-free phase found. The film is a bulk cell with no surfaces, whose plane is held at this strain from the same composition's stress-free wurtzite phase (positive is tensile). Its height is free. Values in r²SCAN, PBEsol and LDA are each relaxed again in that functional, on its own lattice. Gaps are between the last filled and the first empty level on four k-points that include Γ, after a search for lower electronic states, and HSE06's are on the r²SCAN+rVV10 structures. Optical permittivities and Born charges are by perturbation theory, on k-points that our DFT code refines. The ions' harmonic response, the stiffness and the Berry phases are by finite differences on the k-point (¼, ¼, ¼).", "definitions": "Permittivities are relative and at fixed strain, stiffnesses are at fixed field, and piezoelectric constants are the proper ones. All are those of one domain, with no part from moving walls, hopping defects or a change of phase. Axis 3 is c, from a cation to the anion that it bonds along c, and the tensors are averaged about it. d33f = e33/C33 and e31f = e31 − e33·C13/C33 are a clamped film's, kt² = e33²/(e33² + ε₀·ε33·C33), and the sound speed is the longitudinal one at open circuit. Stiffnesses are the slopes of the stress in the strained state, and C13 is that of σ3. The effective polar frequency is that at which one vibration with all the Born charges' strength would give the ions' part of the permittivity. The shifts are means along axis 3, for a field or a strain along it, and linearity is tested only there. Coordinations are Hoppe's effective ones.", "known_errors": ["Mean errors of r²SCAN+rVV10 against measurements at room temperature, with marks that were set beforehand: undoped wurtzites' stiffness, 5% on 15 values (mark 10%); undoped wurtzites' piezoelectric constants, 17% on 6 values (mark 20%); undoped wurtzites' static permittivity, 8% on 5 values (mark 15%); AlScN's stiffness, 5% on 14 values (mark 10%) and 8% on 6 changes with doping (mark 50%); AlScN's piezoelectric constants e, 10% on 11 values (mark 20%) and 22% on 2 changes with doping (mark 50%); AlScN's piezoelectric constants d, 13% on 7 values (mark 30%); d33 in wurtzite alloys other than AlScN, 57% on 4 values (mark 30%), which misses; their gain in d33, 37% on 6 changes with doping (mark 50%); AlN alloys' coupling, 36% on 7 values (mark 30%) and 65% on 2 changes with doping (mark 50%), which misses; AlN alloys' sound speed, 6% on 5 values (mark 7%) and 20% on 3 changes with doping (mark 50%); AlN alloys' static permittivity, 19% on 8 values (mark 20%); wurtzites' optical permittivity, 12% on 11 values (mark 10%) and 37% on 5 changes with doping (mark 50%), which misses.", "For AlN and its alloys alone, the sizes were off by these amounts: static permittivity −35 to +15% (9 values); constants e −13 to +24% (14 values); constants d −22 to +28% (9 values); coupling −4 to +94% (7 values); stiffness −16 to +14% (19 values); optical permittivity −6 to −3% (3 values).", "Most alloys' measured values are films' or resonators', and laboratories differ by up to about half, so that error may not all be the method's. Strained films, GaN's piezoelectric constants and hosts other than AlN, GaN and ZnO weren't checked against measurements.", "Against denser k-meshes, in three alloys, the semilocal permittivities, stiffnesses and e33 moved by 0.2% at most, and the shears' e by under 2%.", "In 8 polar cells VASP, along our DFT code's patterns of shifts, differed on average by 12.6% in the ions' part of ε33, 1.2% in e33 and 0.3% in C33.", "In 12 nitride alloys, the standard deviation between two or three quasi-random arrangements was 0 to 8% in e33, 1 to 12% in d33f and 0 to 5% in ε33."], "doubts": ["Some of these results are doubtful; see the notes after them."], "phases": {"wurtzite": {"static_permittivity_33": {"r²SCAN+rVV10": 28.78, "r²SCAN": 18.18, "PBEsol": 20.56, "LDA": 20.27}, "static_permittivity_11": {"r²SCAN+rVV10": 10.23, "r²SCAN": 10.22, "PBEsol": 10.67, "LDA": 10.46}, "optical_permittivity_33": {"r²SCAN+rVV10": 5.48, "r²SCAN": 5.44, "PBEsol": 6.08, "LDA": 6.02}, "optical_permittivity_11": {"r²SCAN+rVV10": 5.11, "r²SCAN": 5.08, "PBEsol": 5.58, "LDA": 5.53}, "e33_C_per_m2": {"r²SCAN+rVV10": 6.95, "r²SCAN": 3.73, "PBEsol": 3.74, "LDA": 3.91}, "e31_C_per_m2": {"r²SCAN+rVV10": -0.66, "r²SCAN": -0.54, "PBEsol": -0.72, "LDA": -0.77}, "e15_C_per_m2": {"r²SCAN+rVV10": -0.02, "r²SCAN": -0.03, "PBEsol": -0.06, "LDA": -0.07}, "d33f_pm_per_V": {"r²SCAN+rVV10": 230.67, "r²SCAN": 25.95, "PBEsol": 30.41, "LDA": 32.0}, "e31f_C_per_m2": {"r²SCAN+rVV10": -30.34, "r²SCAN": -3.7, "PBEsol": -4.63, "LDA": -5.19}, "thickness_coupling_kt2_percent": {"r²SCAN+rVV10": 86.3, "r²SCAN": 37.6, "PBEsol": 38.5, "LDA": 41.1}, "C33_GPa": {"r²SCAN+rVV10": 30, "r²SCAN": 144, "PBEsol": 123, "LDA": 122}, "C11_GPa": {"r²SCAN+rVV10": 277, "r²SCAN": 275, "PBEsol": 269, "LDA": 283}, "C12_GPa": {"r²SCAN+rVV10": 133, "r²SCAN": 126, "PBEsol": 137, "LDA": 148}, "C13_GPa": {"r²SCAN+rVV10": 129, "r²SCAN": 122, "PBEsol": 129, "LDA": 138}, "C44_GPa": {"r²SCAN+rVV10": 125, "r²SCAN": 124, "PBEsol": 122, "LDA": 128}, "sound_speed_along_c_km_per_s": {"r²SCAN+rVV10": 7.94, "r²SCAN": 8.17, "PBEsol": 7.55, "LDA": 7.58}, "gap_eV": {"r²SCAN+rVV10": 2.72, "r²SCAN": 2.71, "PBEsol": 2.16, "LDA": 2.1, "HSE06": 3.53}, "lattice_constants_A": {"r²SCAN+rVV10": [3.374, 4.732], "r²SCAN": [3.377, 4.761], "PBEsol": [3.382, 4.673], "LDA": [3.358, 4.617]}, "what_explains_them_in_r²SCAN+rVV10": {"c_over_a": 1.403, "mean_u": 0.4235, "least_and_most_buckling_of_a_column_A": [0.05, 0.47], "volume_per_cation_site_A3": 23.33, "density_g_per_cm3": 3.484, "by_element": {"Al": {"coordination": 3.9, "bond_A": 1.924, "bader_charge_e": 2.49, "born_charge_11_33_e": [2.66, 2.88], "shift_against_N_pm_per_MV_per_cm": 1.76, "shift_against_N_pm_per_percent_of_strain": 4.49}, "Sc": {"coordination": 4.3, "bond_A": 2.123, "bader_charge_e": 1.9, "born_charge_11_33_e": [2.98, 3.51], "shift_against_N_pm_per_MV_per_cm": 1.29, "shift_against_N_pm_per_percent_of_strain": 3.11}, "Zr": {"coordination": 4.6, "bond_A": 2.124, "bader_charge_e": 2.33, "born_charge_11_33_e": [3.84, 4.71], "shift_against_N_pm_per_MV_per_cm": 1.03, "shift_against_N_pm_per_percent_of_strain": 2.3}, "N": {"coordination": 3.8, "bond_A": 1.969, "bader_charge_e": -2.28, "born_charge_11_33_e": [-2.76, -3.1]}}, "mean_stress_in_the_plane_GPa": 7.8, "vacancies'_and_guest_anions'_sites": [{"what": "cation vacancy", "bonded_sites": ["N", "N", "N", "N"], "nearest_dopant_A": 3.1}], "effective_polar_frequency_11_33_per_cm": [571, 299], "ions'_part_of_the_permittivity_33": {"linear": 23.3, "between fields of ±1 MV/cm": 39.21}, "with_the_ions_clamped": {"e33_C_per_m2": -0.19, "C33_GPa": 337}, "ions'_part_of_e33_C_per_m2": {"linear": 7.13, "between strains of ±0.5%": 8.55}}}}, "changes": {"from": "Al0.75Sc0.25N with Zr on 6.25% of the cation sites and compensating vacancies on 2.08% of the cation sites, as a (0001) film at 0% biaxial strain", "the wurtzite phase's static permittivity along c": {"r²SCAN+rVV10": 13.68, "r²SCAN": 2.99, "PBEsol": 4.24, "LDA": 4.32, "methods_agree_on_the_sign": "yes"}, "the wurtzite phase's e33, in C/m²": {"r²SCAN+rVV10": 4.26, "r²SCAN": 1.08, "PBEsol": 0.83, "LDA": 0.9, "methods_agree_on_the_sign": "yes"}, "the wurtzite phase's d33 with its plane clamped, in pm/V": {"r²SCAN+rVV10": 218.42, "r²SCAN": 13.88, "PBEsol": 15.33, "LDA": 17.01, "methods_agree_on_the_sign": "yes"}, "the wurtzite phase's thickness coupling kt², in %": {"r²SCAN+rVV10": 66.5, "r²SCAN": 18.4, "PBEsol": 15.2, "LDA": 16.9, "methods_agree_on_the_sign": "yes"}, "the wurtzite phase's C33, in GPa": {"r²SCAN+rVV10": -190, "r²SCAN": -75, "PBEsol": -70, "LDA": -79, "methods_agree_on_the_sign": "yes"}}, "r²SCAN+rVV10_structure_of_the_wurtzite_phase": {"cell_A": [[10.122, 0.0, 0.0], [0.0, 11.688, 0.0], [0.0, 0.0, 9.464]], "fractional_positions": {"Al": "0.9985 0.0038 0.0068; 0.1608 0.2502 0.0040; 0.0008 0.1611 0.2546; 0.1652 0.4051 0.2506; 0.9968 0.0003 0.5063; 0.1515 0.2527 0.5045; 0.9962 0.1639 0.7581; 0.1643 0.4178 0.7572; 0.0011 0.4910 0.0032; 0.1575 0.9222 0.2574; 0.0078 0.4978 0.5021; 0.1591 0.7550 0.5152; 0.9923 0.6678 0.7584; 0.1585 0.9229 0.7538; 0.3304 0.1713 0.2654; 0.5030 0.4053 0.2725; 0.5069 0.2399 0.5030; 0.3324 0.4953 0.0102; 0.5035 0.7553 0.0033; 0.5077 0.9231 0.2598; 0.5085 0.7618 0.5091; 0.5010 0.9154 0.7535; 0.8393 0.2440 0.0092; 0.6668 0.1594 0.2571; 0.6730 0.9978 0.5111; 0.8392 0.2334 0.5010; 0.6744 0.1591 0.7540; 0.8319 0.7575 0.0014; 0.8335 0.9249 0.2599; 0.8345 0.7587 0.5093; 0.6742 0.6789 0.7350; 0.8428 0.9173 0.7538", "Sc": "0.1634 0.7541 0.9768; 0.3282 0.0045 0.9986; 0.4990 0.2524 0.9897; 0.3295 0.9932 0.4875; 0.3249 0.1690 0.7300; 0.5057 0.4186 0.7078; 0.3359 0.6748 0.2389; 0.3263 0.4971 0.4787; 0.3375 0.6664 0.7365; 0.6729 0.9964 0.9896; 0.8284 0.4072 0.2654; 0.6642 0.6691 0.2647", "Zr": "0.0001 0.6693 0.2396; 0.8380 0.4125 0.7157; 0.6661 0.5055 0.9798", "N": "0.9981 0.0017 0.2071; 0.1643 0.2443 0.2069; 0.0023 0.1581 0.4535; 0.1521 0.4077 0.4479; 0.0004 0.0038 0.7058; 0.1403 0.2605 0.7042; 0.9996 0.1659 0.9594; 0.1659 0.4166 0.9604; 0.0090 0.4913 0.2044; 0.1633 0.7666 0.2003; 0.0013 0.6661 0.4626; 0.1453 0.9092 0.4577; 0.0127 0.5113 0.7060; 0.1501 0.7575 0.7238; 0.9825 0.6555 0.9661; 0.1526 0.9282 0.9531; 0.3302 0.0042 0.2327; 0.5001 0.2425 0.2198; 0.3252 0.1754 0.4727; 0.4916 0.3967 0.4717; 0.3302 0.9868 0.7140; 0.5166 0.2366 0.7091; 0.3177 0.1764 0.9513; 0.4880 0.4246 0.9467; 0.3334 0.4849 0.2196; 0.5017 0.7684 0.2054; 0.3316 0.6888 0.4745; 0.5157 0.9200 0.4606; 0.3181 0.4940 0.6999; 0.5129 0.7584 0.7096; 0.3448 0.6600 0.9745; 0.4961 0.9103 0.9529; 0.6691 0.0002 0.2117; 0.8334 0.2326 0.2112; 0.6707 0.1584 0.4587; 0.8611 0.3967 0.4832; 0.6718 0.9951 0.7170; 0.8336 0.2287 0.7015; 0.6818 0.1714 0.9536; 0.8471 0.4039 0.9598; 0.6528 0.4911 0.2073; 0.8346 0.7670 0.2046; 0.6715 0.6939 0.4746; 0.8366 0.9213 0.4615; 0.6787 0.5164 0.7427; 0.8413 0.7560 0.7098; 0.6689 0.6864 0.9591; 0.8520 0.9128 0.9525"}}, "notes_on_the_results": {"doubts": ["The wurtzite phase's softest strain has a modulus of 26 GPa in r²SCAN+rVV10, 119 GPa in r²SCAN, 115 GPa in PBEsol and 118 GPa in LDA, so the constants d that involve it are uncertain.", "The wurtzite phase's ions don't respond linearly to fields of ±1 MV/cm in r²SCAN+rVV10, so its linear values may hold only for much smaller ones.", "The methods disagree widely on the wurtzite phase's d33 with its plane clamped, in pm/V: from 25.95 to 230.67."]}, "run_times": ["one phase's search with PET-MAD, and its r²SCAN+rVV10 relaxations in our DFT code, 2 runs (95 atoms): 313 to 456 s each on 8 vCPUs (AMD EPYC).", "one phase's r²SCAN+rVV10 relaxations in our DFT code as a clamped film, with starts and steps from PET-MAD (95 atoms): 167 s on 8 vCPUs (Intel Xeon).", "r²SCAN+rVV10 relaxations and responses to fields and strains, for 1 phase, in our DFT code (95 atoms): 1,473 s on 16 vCPUs (Intel Xeon).", "the phases relaxed again in r²SCAN, in our DFT code, with steps from PET-MAD (95 atoms): 165 s on 8 vCPUs (Intel Xeon).", "r²SCAN relaxations and responses to fields and strains, for 1 phase, in our DFT code (95 atoms): 1,085 s on 16 vCPUs (Intel Xeon).", "the phases relaxed again in PBEsol, in our DFT code, with steps from PET-MAD (95 atoms): 86 s on 8 vCPUs (AMD EPYC).", "PBEsol relaxations and responses to fields and strains, for 1 phase, in our DFT code (95 atoms): 475 s on 16 vCPUs (Intel Xeon).", "the phases relaxed again in LDA, in our DFT code, with steps from PET-MAD (95 atoms): 90 s on 8 vCPUs (Intel Xeon).", "LDA relaxations and responses to fields and strains, for 1 phase, in our DFT code (95 atoms): 953 s on 16 vCPUs (Intel Xeon).", "HSE06 single points in our DFT code, with a search for lower electronic states (95 atoms): 174 s on 16 vCPUs (Intel Xeon)."]}